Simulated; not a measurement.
{"formula": "V2Ru3Ga", "space_group": "P4/mmm", "property": "Bader charges", "method": {"name": "r²SCAN, with Bader's analysis of the density", "program": "our DFT code", "known_error": "In our tests on over 100 crystals, our DFT code's and VASP's mean charges of an element differed by 0.01 e in the median, and by about 0.3 e at most, in perchlorates, where our DFT code's match a calculation with all the electrons."}, "notes": ["Sites are numbered by element in the order of the structure's list, and are given only where an element's atoms differ by 0.05 e or more.", "A Bader charge is not an oxidation state: in a salt it's usually smaller, and in an alloy it also counts how the atoms share the space.", "Our own script averages the atoms' charges, and gives any maximum of the density on a bond between two like atoms of a non-metal or metalloid to those atoms.", "Electrons between the atoms, as in an electride, count as an atom's unless the density has a maximum there."], "caution": "The crystal's structure or ground state is in some doubt; see the notes after the results.", "structure": {"cell": {"a": 2.992, "c": 8.963}, "sites": [["V", "2g", 0, 0, 0.1693], ["Ru", "1c", 0.5, 0.5, 0], ["Ru", "2h", 0.5, 0.5, 0.3283], ["Ga", "1b", 0, 0, 0.5]], "relaxed_in": "r²SCAN", "starting_structure": "a calculated one from the Alexandria database"}, "values": {"mean_charges_e": {"V": 1.17, "Ru": -0.92, "Ga": 0.44}, "charges_of_unlike_sites_e": {"Ru1": -1.07, "Ru2": -0.85}, "mean_basin_volumes_Å3": {"V": 9.1, "Ru": 17.0, "Ga": 11.2}}, "ground_state": {"method": "r²SCAN", "program": "our DFT code", "energy_above_hull_meV_per_atom": 43, "magnetic_order": "ferromagnetic", "kind_of_order_is_decided_in_this_method": false}, "notes_on_the_results": {"notes": ["The remaining notes are on the crystal's structure and ground state.", "The magnetic order is undecided, since the lowest states are too close to rank with confidence. DFT often gives a metal weak moments that the real one lacks, so this one's may not be real."]}, "run_times": {"this_property": ["Our DFT code, r²SCAN single point with Bader charges (6 atoms, 1,152 k-points, spin-polarised): 55 s on 4 vCPUs (AMD EPYC)."]}}